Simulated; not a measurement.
{"formula": "CaGa2As2", "space_group": "P6_3/mmc", "property": "point defect", "of": {"defect": "O on As's site"}, "method": {"name": "r²SCAN supercell at one k-point, searched from several starting structures in PBEsol, corrected for its size, and set against HSE06's band edges", "program": "VASP 6.6.1, with our DFT code for the band edges and the permittivity, and pydefect 0.10.1 for the correction"}, "notes": ["Charges from +1 to −3 were calculated, in a supercell of 70 atoms whose images lie 10.5 Å apart. There, at one mean-value k-point, away from Γ, VASP relaxed 22 defect structures with PBEsol, and then, with r²SCAN, the best at each charge that the defect held. A relaxation stops, often at its first step in the second functional, once it is predicted to gain under 4 meV more in the first or 8 meV in the second, and that gain is counted. One that runs out of steps may have up to 50 meV left. The size correction (after Kumagai and Oba) uses a static permittivity of 16 to 20 by axis, from our DFT code's perturbation theory with r²SCAN. That functional gives this crystal a direct gap of only 0.44 eV, so the permittivity is a rough one, from a coarse k-mesh that avoids the points of high symmetry.", "O₂ is taken as no richer than at 1000 K and 1 bar, and all else is at 0 K.", "Only the nearest neighbours are listed, so longer bonds may be left out."], "caution": "Some of these results are doubtful; see the notes after them.", "structure": {"cell": {"a": 3.975, "c": 16.729}, "sites": [["Ca", "2a", 0, 0, 0], ["Ga", "4f", "1/3", "2/3", 0.1769], ["As", "4f", "1/3", "2/3", 0.6153]], "relaxed_in": "r²SCAN", "starting_structure": "a guess, made by putting other elements into another crystal's structure, and relaxing or resizing it with learned potentials"}, "values": {"host_band_gap_eV": 0.48, "stable_charges": [-2, -3], "further_charges_may_be_stable": true, "transition_levels": [{"charges": "-2/-3", "above_valence_band_eV": null, "below_conduction_band_eV": null}], "formation_energy_with_fermi_level_at_valence_band_top_eV": {"-2": null, "-3": 2.09}, "formation_energy_with_fermi_level_in_mid_gap_eV": 1.37, "growth_for_these_energies": {"favours_the_defect": "most", "chemical_potentials_from_elements_at_0_K_eV": {"O": -4.36, "As": -0.9}, "in_equilibrium_with": ["solid GaAs from the Materials Project", "solid CaGa₄ from the Materials Project", "solid CaO from the Materials Project"]}}, "ground_state": {"method": "r²SCAN", "program": "our DFT code", "energy_above_hull_meV_per_atom": 0, "magnetic_order": "none"}, "notes_on_the_results": {"notes": ["Aligned by the mean electrostatic potential, HSE06's valence-band top lies 0.09 eV below r²SCAN's, and its conduction-band bottom 0.14 eV above r²SCAN's, whose gap is 0.25 eV with the supercell's settings. Unless it is said below, a deep level stays put while those edges move, so its depth changes by that edge's shift.", "The level (−2/−3) isn't settled: at a charge of −2, its hole might trap itself in so polar a crystal, and no distortion that would trap it was calculated. It isn't known whether the defect can turn positive.", "At a charge of −3, it has 1 Ga at 1.99 Å and 3 Ca at 2.19 to 2.25 Å, where As had 3 Ga at 2.52 Å and 3 Ca at 3.00 Å (of which 2 Ga are now 3.39 Å away), and lies 1.3 Å off the site, and one Ga atom has moved 2.0 Å towards the defect's site.", "At a charge of −1 it or the atoms near it can rearrange, but the best such structure that was found misses being stable by 0.30 eV where it comes nearest: it has 1 Ga at 1.96 Å and 3 Ca at 2.22 to 2.85 Å, where As had 3 Ga at 2.52 Å and 3 Ca at 3.00 Å (of which 2 Ga are now 3.07 to 3.13 Å away), and lies 1.1 Å off the site.", "Not every starting structure settled in the search for a distortion that traps a hole at a charge of −1, so a lower state at a charge of 0 may have been missed.", "These further numbers aren't settled. States at a charge of 0 and −2 aren't counted, since a carrier might trap itself more deeply. If they are counted, then by r²SCAN's own states, at +1, 0, −1, −2 and −3, (0/−1) lies 0.19 eV inside the valence band, (−2/−3) lies 0.16 eV inside the valence band and (−1/−2) lies 0.05 eV inside the valence band. A carrier in a wide orbital is counted from its band edge there, and moves with it from r²SCAN to HSE06. The energy of so spread a hole depends on the cell. At its one k-point, the perfect crystal's highest filled level lies 0.91 eV below the valence-band top.", "Whether a charge more positive than −2 is stable isn't known, since that turns on an energy that this method can't give.", "These numbers aren't settled, and are only for information. With the Fermi level at the valence-band top, the formation energy came out at 2.94 eV at a charge of +1, 2.00 eV or less at 0, 2.00 eV or less at −1 and 2.03 eV or less at −2. A bound isn't a run's energy, but that of the next charge with a weakly bound carrier added.", "The remaining notes are on the crystal's structure and ground state.", "In r²SCAN, a gap as narrow as this crystal's is often half the real one, or less."], "on_the_method": {"known_error": "Twenty donors' levels were 0.15 eV from measured ones on average, but the seven deeper than 0.1 eV were 0.4 off and the worst 1.4; formation energies were 0.5 eV off for Schottky and Frenkel pairs, nearly all in halides, and a like calculation of neutral oxygen vacancies was 0.8 eV off."}}, "run_times": {"this_property": ["Our DFT code, r²SCAN single point (10 atoms, 72 k-points): 11 s on 4 vCPUs (Intel Xeon).", "Our DFT code, HSE06 single point with band energies, 2 runs (10 atoms, 98 k-points): 47 s (bands at 1 k-point) and 58 s (bands at 3 k-points) on 16 vCPUs (AMD EPYC).", "Our DFT code, r²SCAN single point with band energies (10 atoms, 128 k-points, bands at 4 k-points): 11 s on 4 vCPUs (Intel Xeon).", "Our DFT code, r²SCAN DFPT permittivity and Born charges with their ground state (10 atoms, 72 k-points): 87 s on 16 vCPUs (AMD EPYC).", "Our DFT code, r²SCAN DFPT Γ-point phonons with their ground state (10 atoms, 72 k-points): 12 min on 16 vCPUs (Intel Xeon).", "pydefect, finite-size charge corrections, 29 runs: 2 to 4 s each on 4 vCPUs, summing to 76 s.", "Its runs, timed or not, include those on the perfect crystal, and any on an element, but not those behind its hull of competing phases."]}}